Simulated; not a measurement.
{"formula": "Ba2Mg3ZnSn4", "space_group": "P-4m2", "property": "Mössbauer parameters", "of": {"nucleus": "119Sn"}, "method": {"name": "r²SCAN", "program": "dft", "known_error": "In our tests its isomer shifts missed 27 measured ones by 0.12 mm/s on average, and its splittings were typically a quarter off, and too large for tin(II)."}, "notes": ["The parameters are for atoms at rest. Velocities are for the γ ray of 23.87 keV. The splitting has the sign of eQVzz, for the excited level's tabulated quadrupole moment Q of −132 mb (Stone, IAEA, INDC(NDS)-0833, 2021). A site's number counts its element's sites in the structure's order.", "The isomer shift is against CaSnO₃ or SnO₂, from the density at the nucleus by a straight line that is fitted to the measured shifts of 27 sites. How well it ranks similar crystals hasn't been tested.", "Spin–orbit coupling is left out, which can move the gradients at and beside Sn. In our tests it moved some heavy elements' by next to nothing, and Bi's in Bi₂Se₃ by over half."], "values": {"sites": {"Sn1": {"isomer_shift_mm_per_s": 2.24, "quadrupole_splitting_mm_per_s": 1.89, "Vzz_1e21_V_per_m2": -22.8, "asymmetry": 0, "Vzz_axis": "along c"}, "Sn2": {"isomer_shift_mm_per_s": 2.24, "quadrupole_splitting_mm_per_s": 1.96, "Vzz_1e21_V_per_m2": -23.7, "asymmetry": 0, "Vzz_axis": "along c"}, "Sn3": {"isomer_shift_mm_per_s": 1.83, "quadrupole_splitting_mm_per_s": -0.8, "Vzz_1e21_V_per_m2": 9.06, "asymmetry": 0.66, "Vzz_axis": "at right angles to c"}}, "mean_isomer_shift_mm_per_s": 2.03}, "structure": {"cell": {"a": 4.859, "c": 11.996}, "sites": [["Ba", "2g", 0, 0.5, 0.2437], ["Mg", "1a", 0, 0, 0], ["Mg", "2g", 0, 0.5, 0.6365], ["Zn", "1b", 0.5, 0.5, 0], ["Sn", "1c", 0.5, 0.5, 0.5], ["Sn", "1d", 0, 0, 0.5], ["Sn", "2g", 0, 0.5, 0.871]], "relaxed_in": "r²SCAN", "starting_structure": "a calculated one from the Alexandria database"}, "ground_state": {"method": "r²SCAN", "program": "dft", "energy_above_hull_meV_per_atom": 46, "magnetic_order": "none"}, "notes_on_the_results": {"notes": ["By Löwdin's projections, Sn1's valence shell holds 1.63 s and 3.27 p electrons, of which the p orbital along the axis of Vzz holds 1.34 electrons, and the two across it 0.96 each on average; Sn2's valence shell holds 1.63 s and 3.27 p electrons, of which the p orbital along the axis of Vzz holds 1.35 electrons, and the two across it 0.96 each on average; Sn3's valence shell holds 1.55 s and 3.87 p electrons, of which the p orbital along the axis of Vzz holds 1.21 electrons, and the two across it 1.33 each on average. These counts move charge from anions to cations, so they compare only between sites with like neighbours, and to about 0.03 electron. In our tests such counts followed large changes of a gradient, but not always those of about 10%. In a few test crystals an s electron was worth about +3.6 mm/s of shift, and a p electron −0.4."]}, "run_times": {"this_property": ["r²SCAN single point with electric field gradients, 2 runs (10 atoms): 18 s (726 k-points) and 29 s (1,440 k-points) on 16 vCPUs (AMD EPYC).", "r²SCAN single point (10 atoms, 294 k-points): 37 s on 4 vCPUs (AMD EPYC).", "Together these used 15 vCPU-minutes."]}}